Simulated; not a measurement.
{"formula": "C11H14N2OS", "space_group": "P-1", "property": "effective masses", "method": {"name": "r²SCAN+rVV10 without spin–orbit coupling or phonons, as the bare bands' conductivity masses, averaged over each edge's carriers at 300 K", "program": "The DFT code and BoltzTraP2 26.3.1"}, "notes": ["A carrier's mass is the harmonic mean over directions.", "The distance to the next band is the least at one k-point, among the states within 0.1 eV of the edge.", "A density-of-states mass gives the effective density of states at 300 K, and can lie under the conductivity mass where a band isn't parabolic.", "Values are capped at 50 mₑ. A heavier mass is only rough, and the interpolation's noise can make it far too light.", "Coordinates of k are in the reciprocal axes of the conventional cell.", "The remaining notes are on the crystal's structure and ground state.", "In a crystal of molecules, the gap in r²SCAN+rVV10 was typically 35 to 45% narrower than by G₀W₀ in our tests."], "values": {"electron_mass_mₑ": 4.8, "electron_masses_by_direction_mₑ": {"at 9° from [1−10]": 2.0, "at 8° from [110]": 9.1, "at 5° from the normal to the ab plane": 32}, "electron_density_of_states_mass_mₑ": 6.6, "effective_density_of_conduction_states_at_300_K_per_cm3": 4.3e+20, "conduction_bottom_at": "near k = (0.14, 0.13, −0.33)", "distance_to_the_next_conduction_band_eV": 0.0, "hole_mass_mₑ": 15, "hole_masses_by_direction_mₑ": {"at 25° from the normal to the ac plane": 7.6, "at 4° from [101]": 15, "at 5° from [11−1]": "over 50"}, "hole_density_of_states_mass_mₑ": 11, "effective_density_of_valence_states_at_300_K_per_cm3": 8.9e+20, "valence_top_at": "zone-boundary point k = (0.5, 0.5, 0)", "distance_to_the_next_valence_band_eV": 0.08}, "structure": {"cell": {"a": 7.677, "b": 7.864, "c": 9.81, "alpha": 86.91, "beta": 77.47, "gamma": 65.31}, "sites": [["C", "2i", -0.0256, 0.2501, 0.429], ["C", "2i", 0.1123, 0.0642, 0.3573], ["C", "2i", 0.1382, 0.7453, 0.0055], ["C", "2i", 0.1514, 0.5732, 0.0562], ["C", "2i", 0.2639, 0.7536, 0.8827], ["C", "2i", 0.2901, 0.4064, 0.9858], ["C", "2i", 0.3024, 0.2224, 0.0424], ["C", "2i", 0.4048, 0.5901, 0.8095], ["C", "2i", 0.4152, 0.4181, 0.8624], ["C", "2i", 0.4599, 0.3997, 0.3226], ["C", "2i", 0.4659, 0.8462, 0.3041], ["H", "2i", -0.0215, 0.7174, 0.4825], ["H", "2i", 0.0288, 0.8723, 0.0625], ["H", "2i", -0.037, 0.3593, 0.3528], ["H", "2i", 0.0488, 0.5683, 0.1501], ["H", "2i", 0.1712, 0.7481, 0.5378], ["H", "2i", 0.1722, 0.2431, 0.1231], ["H", "2i", 0.2518, 0.8874, 0.8401], ["H", "2i", 0.3112, 0.1279, 0.9612], ["H", "2i", 0.2929, 0.7914, 0.2038], ["H", "2i", 0.3324, 0.0671, 0.4456], ["H", "2i", 0.3095, 0.4459, 0.3079], ["H", "2i", 0.4323, 0.1531, 0.0873], ["H", "2i", 0.4532, 0.4896, 0.4064], ["H", "2i", 0.4913, 0.7436, 0.6425], ["O", "2i", 0.0591, 0.978, 0.2874], ["N", "2i", 0.304, 1.0002, 0.372], ["N", "2i", 0.436, 0.7492, 0.2114], ["S", "2i", 0.3137, 0.2029, 0.6609]], "relaxed_in": "r²SCAN+rVV10", "starting_structure": "a measured one from the Crystallography Open Database"}, "ground_state": {"method": "r²SCAN+rVV10", "program": "dft", "energy_above_hull_meV_per_atom": 134, "magnetic_order": "none"}, "notes_on_the_results": {"notes": ["Holes, whose edge lies at the zone-boundary point k = (0.5, 0.5, 0): 7.57 mₑ at 25° from the normal to the ac plane, 15.1 at 4° from [101] and 180 at 5° from [11−1], with a harmonic mean of 14.7. Their density-of-states mass, with all bands and valleys, is 10.8 mₑ. At the edge's own wavevector, the next band lies 0.21 eV lower. Among the states within 0.1 eV of the edge, that vertical distance falls to about 0.08 eV.", "The remaining notes are on the crystal's structure and ground state.", "Its volume ends 10% smaller than in the measured structure from which it began. The calculation leaves out thermal and zero-point expansion."], "on_the_method": {"known_error": "We have no test on crystals of molecules or on bands as narrow as its electrons' and holes', whose masses depend strongly on the functional, and whose real carriers often hop as small polarons."}}, "run_times": {"this_property": ["r²SCAN+rVV10 single point with band energies, 6 runs (58 atoms, 18 k-points): from 6 s (bands at 1 k-point) to 51 s (bands at 320 k-points) on 16 vCPUs, summing to 2.7 min.", "BoltzTraP2, band interpolation and Boltzmann transport (58 atoms, 7 bands, 527 irreducible k-points): 8 s on 4 vCPUs (AMD EPYC).", "Together these used 44 vCPU-minutes."]}}